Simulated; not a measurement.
{"material": "amorphous SiO₂/largely crystalline HfO₂ with an oxide layer of Ge", "family": "dipole layers between amorphous silica and largely crystalline hafnia", "design": {"dopant": "Ge", "codopant": null, "share": 50}, "added_cations_1e14_per_cm2": {"Ge": 7.26}, "method": "Learned potentials made this structure. NEP89 quenched the two films, and PET-MAD relaxed them, and then, with every mass set to 25 u, melted the middle of the stack at 5000 K, held it at 3200 K for 4.5 ps, cooled it to 1400 K in 9 ps and then to 100 K, and relaxed it. r²SCAN at 500 eV (PAW, Γ point, dipole correction) then relaxed it for up to 12 steps, towards 0.12 eV/Å. Atoms tagged 0 stayed where the potentials put them, and those tagged 2 moved as one body. The undoped stacks' and crystalline oxides' values were calculated beforehand in the DFT code, with the same PAW files. A threshold shift is the vacuum step of a blank, which is the same stack with a layer of HfO₂, less this stack's.", "check_against_measurements": "This method missed its check: for six elements, differences between mean shifts were 0.32 V off, where 0.25 was allowed and predicting no change gives 0.44. That supports a large change's direction, and not its size. The other quantities are unchecked. No measured shift was compared for Ge.", "limits": "There is no silicon channel, gate metal or fixed charge, and the layer was put at the interface by hand. The potentials have no explicit long-range electrostatics. PET-MAD's energies favour large dipoles more than r²SCAN's do, so it probably exaggerates differences between layers. The slab's free faces can set its gap. The melt's height is fixed by an assumed volume for each oxide, which the added thickness mostly repeats.", "note": "This is one small glass. Its step scatters from glass to glass by 0.6 to 1.2 V, depending on the layer, so only the mean of many is a prediction. A state's shares are as the DFT code divides it among the atoms, and another division would give other shares.", "zero_of_the_shifts": "The blank only adds HfO₂ to HfO₂, which should shift nothing, yet its vacuum step lies 0.26 ± 0.05 V from that of the stack with no layer, for an unknown cause. So the zero of these shifts is unsure by about that much, and those from the blank were mostly more negative than the measured ones.", "threshold_shift_of_all_cells_V": {"mean": 0.011, "standard_error": 0.078, "cells": 122, "mean_from_the_stack_with_no_layer": 0.277}, "r2SCAN": {"vacuum_step_hafnia_less_silica_eV": -2.153, "slab_gap_eV": 4.23, "highest_filled_state_shares": {"O": 0.95, "Si": 0.0, "Hf": 0.04, "Ge": 0.0}, "lowest_empty_state_shares": {"O": 0.4, "Si": 0.0, "Hf": 0.6, "Ge": 0.0}, "threshold_shift_V": 0.493, "largest_force_left_eV_per_angstrom": 0.067, "dopants": {"Ge": {"effective_coordination_number": 4.08, "oxygen_bond_angstrom": 1.767, "share_of_its_oxygens_on_Si": 0.24, "share_of_its_oxygens_on_Hf": 0.62}}, "Si_O_Si_bridges": 44, "oxygens_on_one_Si": 8, "O_O_bonds": 0}, "structure_from_the_learned_potentials": {"cell_angstrom": [10.5, 10.5, 29.0], "elements": "O O O O O O Si O O O O Si O Si O O O O O O Si Si O O O Si O O Si Si O O Si O O O Si Si O O O Si O Si O Si O O O O O Si Si Si O O Si Si O Si O Si O Si O O O Si O O O Si O Hf Hf O O Hf O Hf Hf O O Hf O O Hf O O O O O Hf Hf Hf O O O O O O Hf O Hf O O O Hf O Hf O Hf Hf Hf O O Hf O O O O O O Hf O O O O O O O O Hf O O O Hf Hf O O Hf Hf O O Ge Ge Ge O O O O O Ge O O Ge O O O O Ge Ge O O O Ge O O", "tags": "011100101001001010101011100101000010110010110100011001110010010011011101122211221122222221111111222122221222111221111121211112221121122121222111111111111111111111111111", "positions_angstrom": [[5.513, 0.102, 5.474], [0.633, 0.632, 12.1], [2.539, 6.988, 10.715], [7.704, 1.586, 14.405], [1.048, 9.253, 6.238], [4.401, 6.578, 8.363], [4.348, 3.699, 9.625], [0.268, 1.223, 5.433], [5.932, 7.004, 10.455], [9.171, 1.807, 7.419], [7.974, 6.078, 5.305], [5.06, 1.02, 11.108], [6.774, 4.021, 6.284], [9.333, 6.546, 8.047], [8.324, 6.636, 12.09], [2.059, 8.61, 8.552], [9.398, 8.976, 11.282], [5.366, 3.629, 8.365], [9.848, 0.513, 9.763], [2.837, 3.448, 8.925], [5.068, 7.738, 9.309], [8.251, 4.642, 6.084], [4.84, 2.493, 10.548], [0.298, 6.884, 11.944], [3.462, 6.481, 15.21], [6.03, 10.327, 8.489], [4.247, 4.987, 6.321], [6.05, 0.21, 10.068], [10.263, 1.562, 8.572], [2.506, 8.452, 10.068], [8.074, 7.434, 7.492], [4.642, 2.486, 6.066], [9.298, 1.867, 5.799], [9.106, 3.44, 5.362], [10.427, 2.698, 18.268], [2.879, 0.58, 5.973], [5.344, 5.958, 11.579], [1.557, 6.007, 11.509], [4.71, 0.629, 7.948], [7.489, 8.835, 5.378], [3.525, 0.493, 11.429], [4.408, 0.924, 6.358], [4.074, 8.772, 10.09], [2.186, 1.208, 12.103], [7.22, 0.104, 7.435], [6.125, 1.619, 13.994], [5.75, 8.758, 8.251], [9.016, 5.047, 7.473], [2.831, 7.26, 6.417], [2.009, 2.611, 11.307], [1.403, 9.346, 10.761], [1.318, 0.357, 6.354], [1.547, 7.996, 7.144], [1.571, 3.437, 9.98], [2.27, 5.336, 12.771], [9.383, 6.795, 9.653], [7.268, 7.373, 6.059], [4.265, 6.544, 6.741], [6.472, 4.953, 12.151], [5.257, 3.793, 6.752], [1.049, 0.831, 7.891], [7.774, 5.411, 13.001], [5.643, 7.14, 6.098], [7.098, 10.354, 5.823], [5.915, 1.11, 12.478], [4.368, 4.974, 10.668], [0.276, 7.023, 7.427], [0.006, 10.13, 10.966], [5.753, 3.184, 14.243], [0.238, 2.922, 9.247], [8.124, 0.929, 5.161], [9.44, 7.338, 11.195], [5.45, 2.015, 19.643], [0.399, 1.871, 23.408], [0.4, 7.126, 23.406], [5.652, 3.024, 23.83], [10.281, 2.186, 15.023], [7.275, 6.158, 19.751], [9.153, 8.276, 23.831], [9.15, 9.711, 22.302], [0.369, 1.002, 19.715], [2.087, 10.124, 20.015], [2.144, 8.273, 23.832], [7.399, 7.127, 23.411], [7.399, 0.622, 21.822], [3.899, 0.622, 21.82], [2.15, 4.46, 22.31], [5.65, 8.275, 23.839], [9.15, 5.833, 23.78], [5.761, 4.765, 20.165], [3.617, 7.649, 18.114], [1.879, 4.686, 20.138], [7.652, 5.773, 16.335], [2.135, 9.151, 17.805], [7.316, 0.725, 19.674], [2.215, 7.253, 20.317], [7.403, 3.348, 22.015], [3.9, 5.873, 21.824], [0.403, 5.864, 21.827], [7.414, 6.083, 14.428], [0.401, 3.339, 22.017], [3.899, 7.124, 23.411], [5.647, 0.584, 23.776], [2.148, 9.709, 22.301], [4.077, 10.112, 18.042], [0.399, 8.588, 22.008], [2.152, 5.831, 23.781], [5.651, 4.464, 22.305], [9.078, 1.978, 20.232], [3.926, 0.698, 19.724], [3.58, 9.079, 13.984], [5.649, 9.712, 22.307], [9.153, 4.462, 22.308], [5.493, 8.551, 17.884], [8.996, 7.265, 19.885], [1.022, 5.603, 17.996], [0.922, 1.734, 16.519], [5.591, 7.329, 19.672], [2.148, 3.021, 23.838], [7.632, 4.751, 18.305], [3.9, 3.347, 22.02], [2.056, 3.225, 16.993], [3.262, 3.837, 14.818], [3.822, 6.302, 19.708], [4.828, 2.568, 16.938], [9.148, 0.581, 23.775], [3.9, 8.595, 22.022], [0.399, 0.614, 21.823], [3.828, 4.582, 18.536], [9.186, 10.002, 19.972], [7.398, 5.874, 21.827], [2.295, 2.101, 19.433], [8.972, 8.553, 18.381], [9.15, 3.023, 23.835], [5.648, 5.833, 23.779], [7.545, 2.326, 18.334], [7.4, 1.878, 23.404], [0.521, 6.439, 19.813], [7.399, 8.595, 22.02], [2.148, 0.579, 23.773], [3.898, 1.874, 23.406], [5.782, 3.572, 18.38], [7.272, 7.291, 17.874], [9.259, 4.693, 20.133], [8.913, 3.324, 19.002], [3.469, 0.168, 14.705], [2.411, 5.306, 14.484], [2.589, 1.295, 13.677], [5.738, 4.94, 16.522], [1.117, 4.894, 10.45], [5.637, 10.026, 20.21], [9.414, 7.002, 16.739], [4.505, 7.654, 14.459], [0.823, 5.492, 15.187], [8.728, 4.088, 13.224], [8.778, 2.987, 14.622], [0.487, 0.183, 17.839], [0.473, 8.188, 18.637], [8.516, 4.025, 16.0], [5.493, 8.118, 15.87], [2.234, 3.763, 18.639], [0.632, 6.585, 16.553], [2.369, 0.234, 16.104], [4.85, 6.866, 12.877], [1.496, 8.069, 16.27], [4.802, 3.703, 15.619], [7.298, 9.831, 18.155], [5.135, 0.689, 14.921]]}, "structure_after_r2SCAN": {"cell_angstrom": [10.5, 10.5, 29.0], "elements": "O O O O O O Si O O O O Si O Si O O O O O O Si Si O O O Si O O Si Si O O Si O O O Si Si O O O Si O Si O Si O O O O O Si Si Si O O Si Si O Si O Si O Si O O O Si O O O Si O Hf Hf O O Hf O Hf Hf O O Hf O O Hf O O O O O Hf Hf Hf O O O O O O Hf O Hf O O O Hf O Hf O Hf Hf Hf O O Hf O O O O O O Hf O O O O O O O O Hf O O O Hf Hf O O Hf Hf O O Ge Ge Ge O O O O O Ge O O Ge O O O O Ge Ge O O O Ge O O", "tags": "011100101001001010101011100101000010110010110100011001110010010011011101122211221122222221111111222122221222111221111121211112221121122121222111111111111111111111111111", "positions_angstrom": [[5.513, 0.102, 5.474], [0.563, 0.649, 12.02], [2.538, 7.003, 10.717], [7.502, 1.445, 14.346], [1.048, 9.253, 6.238], [4.401, 6.578, 8.363], [4.339, 3.67, 9.61], [0.268, 1.223, 5.433], [5.898, 6.996, 10.454], [9.171, 1.807, 7.419], [7.974, 6.078, 5.305], [4.967, 0.975, 11.042], [6.774, 4.021, 6.284], [9.333, 6.546, 8.047], [8.312, 6.547, 12.073], [2.059, 8.61, 8.552], [9.328, 8.955, 11.29], [5.366, 3.629, 8.365], [9.805, 0.472, 9.71], [2.837, 3.448, 8.925], [5.052, 7.745, 9.301], [8.251, 4.642, 6.084], [4.844, 2.492, 10.567], [0.271, 6.882, 11.922], [3.231, 6.326, 15.115], [6.03, 10.327, 8.489], [4.247, 4.987, 6.321], [6.036, 0.207, 10.056], [10.263, 1.562, 8.572], [2.486, 8.465, 10.07], [8.074, 7.434, 7.492], [4.642, 2.486, 6.066], [9.298, 1.867, 5.799], [9.106, 3.44, 5.362], [10.082, 2.376, 18.111], [2.879, 0.58, 5.973], [5.283, 5.906, 11.518], [1.514, 6.012, 11.43], [4.71, 0.629, 7.948], [7.489, 8.835, 5.378], [3.393, 0.505, 11.255], [4.408, 0.924, 6.358], [4.061, 8.779, 10.09], [2.114, 1.218, 12.024], [7.22, 0.104, 7.435], [5.923, 1.419, 13.957], [5.75, 8.758, 8.251], [9.016, 5.047, 7.473], [2.831, 7.26, 6.417], [1.957, 2.671, 11.32], [1.322, 9.29, 10.753], [1.318, 0.357, 6.354], [1.547, 7.996, 7.144], [1.558, 3.462, 9.958], [2.196, 5.261, 12.658], [9.363, 6.79, 9.65], [7.268, 7.373, 6.059], [4.265, 6.544, 6.741], [6.417, 4.872, 12.01], [5.257, 3.793, 6.752], [1.049, 0.831, 7.891], [7.699, 5.294, 12.892], [5.643, 7.14, 6.098], [7.098, 10.354, 5.823], [5.732, 0.894, 12.456], [4.292, 4.961, 10.616], [0.276, 7.023, 7.427], [-0.061, 10.103, 10.93], [5.465, 2.97, 14.127], [0.225, 2.91, 9.262], [8.124, 0.929, 5.161], [9.4, 7.318, 11.191], [5.118, 1.698, 19.471], [0.036, 1.537, 23.229], [0.037, 6.792, 23.227], [5.289, 2.69, 23.651], [10.08, 1.994, 14.836], [6.95, 5.839, 19.591], [8.79, 7.942, 23.652], [8.787, 9.377, 22.123], [0.001, 0.692, 19.538], [1.738, 9.829, 19.842], [1.781, 7.94, 23.653], [7.036, 6.793, 23.232], [7.036, 0.288, 21.643], [3.536, 0.288, 21.641], [1.786, 4.126, 22.13], [5.287, 7.941, 23.66], [8.787, 5.499, 23.601], [5.428, 4.442, 19.993], [3.283, 7.385, 17.996], [1.501, 4.377, 19.96], [7.338, 5.537, 16.204], [1.796, 8.888, 17.644], [6.966, 0.436, 19.499], [1.866, 6.942, 20.185], [7.04, 3.014, 21.836], [3.536, 5.539, 21.645], [0.04, 5.53, 21.648], [7.24, 5.908, 14.313], [0.038, 3.005, 21.838], [3.536, 6.79, 23.232], [5.284, 0.25, 23.597], [1.785, 9.375, 22.122], [3.735, 9.848, 17.87], [0.036, 8.254, 21.829], [1.789, 5.497, 23.602], [5.288, 4.13, 22.126], [8.708, 1.681, 20.069], [3.571, 0.404, 19.555], [3.387, 8.911, 13.888], [5.286, 9.378, 22.128], [8.79, 4.128, 22.13], [5.17, 8.292, 17.829], [8.661, 6.967, 19.736], [0.666, 5.355, 17.823], [0.643, 1.464, 16.351], [5.255, 7.01, 19.561], [1.784, 2.687, 23.659], [7.31, 4.435, 18.143], [3.537, 3.013, 21.841], [1.696, 2.999, 16.823], [2.951, 3.68, 14.706], [3.472, 6.017, 19.546], [4.458, 2.323, 16.776], [8.785, 0.247, 23.596], [3.537, 8.261, 21.843], [0.036, 0.281, 21.644], [3.495, 4.288, 18.397], [8.854, 9.708, 19.804], [7.035, 5.54, 21.648], [1.964, 1.804, 19.239], [8.64, 8.254, 18.222], [8.787, 2.689, 23.656], [5.285, 5.499, 23.6], [7.202, 2.013, 18.146], [7.037, 1.544, 23.225], [0.174, 6.155, 19.651], [7.036, 8.262, 21.841], [1.785, 0.245, 23.594], [3.535, 1.54, 23.226], [5.453, 3.266, 18.217], [6.937, 6.995, 17.766], [8.895, 4.376, 19.972], [8.567, 3.021, 18.814], [3.305, -0.008, 14.626], [2.17, 5.181, 14.366], [2.55, 1.191, 13.59], [5.441, 4.688, 16.382], [1.086, 4.943, 10.326], [5.275, 9.693, 20.012], [9.086, 6.777, 16.59], [4.302, 7.487, 14.383], [0.542, 5.316, 14.985], [8.61, 3.943, 13.109], [8.594, 2.833, 14.488], [0.168, -0.1, 17.658], [0.14, 7.912, 18.488], [8.301, 3.838, 15.879], [5.261, 7.902, 15.81], [1.908, 3.472, 18.473], [0.295, 6.346, 16.386], [2.102, 0.007, 15.942], [4.766, 6.739, 12.84], [1.168, 7.826, 16.114], [4.483, 3.483, 15.474], [6.973, 9.545, 18.008], [4.983, 0.452, 14.899]]}, "run_times": ["melt and quench of 2 cells with the learned potential PET-MAD, 64 runs (168 atoms): 2,081 to 5,471 s each on 4 vCPUs (AMD EPYC, Intel Xeon).", "r²SCAN relaxation, 127 runs (168 atoms): 105 to 749 s each on 16 vCPUs (AMD EPYC, Intel Xeon).", "HSE06 single point, 4 runs (168 atoms): 431 to 1,491 s each on 16 vCPUs (AMD EPYC, Intel Xeon)."]}